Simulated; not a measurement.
{"formula": "HfRh", "space_group": "Pm-3m", "property": "the elastic constants, and the bulk, shear and Young's moduli, in a hybrid", "method": {"name": "small strains in a hybrid, starting from the crystal as relaxed in HSEsol", "program": "dft", "run_in": "HSEsol", "in_general": "The crystal is strained slightly along each independent direction, in the hybrid that relaxed it and its own magnetic order. Each cell's atoms are relaxed on a coarse k-mesh, and r²SCAN's change of stress on a fine one corrects for that, except in a magnetic or correlated insulator, or where a strain nearly closes r²SCAN's gap. The moduli are Hill's means at 0 K. The DFT code relaxes the crystal and each strained cell's atoms, and gives the stresses. Our own scripts combine them and fit the constants."}, "caution": "Some of these results are doubtful; see the notes after them.", "structure": {"cell": {"a": 3.23}, "sites": [["Hf", "1a", 0, 0, 0], ["Rh", "1b", 0.5, 0.5, 0.5]], "relaxed_in": "HSEsol", "starting_structure": "a measured one from the Crystallography Open Database"}, "values": {"bulk_modulus_in_GPa": null, "shear_modulus_in_GPa": null, "Young's_modulus_in_GPa": null}, "notes_on_the_results": {"notes": ["There are no reliable elastic constants in HSEsol. A strained cell lies 1.3 meV per atom lower than it would if its stress were linear in the strain, so the stresses give no reliable elastic constants. That can happen where a strain lets an open shell's orbitals or spins settle into another state, or where the crystal is near an instability.", "A linear fit to the stresses all the same gives, in GPa, C₁₁ = 158, C₁₂ = 221, C₄₄ = 58.2 (atoms relaxed under strains of about 2%). By those the crystal would be mechanically unstable. These numbers may be far off, and don't count as results."]}, "run_times": {"this_calculation": ["r²SCAN relaxation in a fixed cell for the elastic constants, 6 runs (2 atoms, 25×25×25 k-mesh, spin-polarised, 1 step): 8 s to 2.0 min each on 16 vCPUs, summing to 5.5 min.", "HSEsol relaxation in a fixed cell for the elastic constants, 6 runs (2 atoms, 1,372 k-points, spin-polarised, 1 step): 52 s to 3.4 min each on 16 vCPUs, summing to 14 min.", "r²SCAN single point for the elastic constants, 8 runs (2 atoms): from 3 s (1,372 k-points) to 58 s (25×25×25 k-mesh) on 4 vCPUs, summing to 2.8 min.", "HSEsol single point for the elastic constants, 2 runs (2 atoms, 2,048 k-points): 89 s to 2.2 min each on 16 vCPUs (AMD EPYC).", "Together these used 6.3 vCPU-hours."]}}